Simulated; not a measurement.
{"material": "amorphous Ge₄₉S₃₇Se₁₄", "family": "infrared chalcogenide glasses", "design": {"base": "Ge", "second": "S", "second_percent": 37, "third": "Se", "third_percent": 14, "fourth": null, "fourth_percent": 0}, "nominal_atomic_percent": {"Ge": 49.0, "S": 37.0, "Se": 14.0}, "method": "One cell of this glass, which learned potentials quenched from the melt and DFT then relaxed. One cell's values scatter about the glass's. The melts were cooled under a load, which was chosen to bring six trial glasses near their measured densities. So fast a quench leaves more disorder than a real glass has, and the composition may really crystallise or unmix. VASP then calculated the cells in r²SCAN+rVV10 at one k-point, without spin. A cell counts as relaxed if no force is over 0.15 eV/Å. A learned potential proposes how the ions follow a strain or a field, and directions in which it slides are pinned. That can leave one cell's modulus a fifth too high. The moduli are Voigt's averages, an upper bound. Neighbours are counted within 0.4 Å of the sum of their covalent radii but not across four-membered rings, and their means are over the atoms. The mean bond length averages each kind of bond's median. The formation energy is from the elements' crystals and molecules, whose runs had their own cutoff and k-meshes, with no correction. The electrons' responses are plain r²SCAN's. The spectrum is of independent electrons on a finer mesh, with the empty bands raised by HSE06's shift. Tauc's line is fitted where α is 100,000 to 400,000 per cm. The index is at 1550 nm, from that spectrum alone. The index leaves out the defects' absorption, below the Tauc gap or under 0.25 eV in r²SCAN. A nearly gapless cell's index can be a fifth from the others'.", "check_against_measurements": {"summary": "Against measurements on chalcogenide films and glasses, this method's mean error, and its root-mean-square error in a change, were: density 3% low and 4% (32 cases, and 1 with no value); Young's modulus 14% low and 20% (32 cases); index 7% high and 11% (18 cases); dielectric constant κ 4% high and 24% (8 cases, and 2 with no value); Tauc gap 22% low and 29% (27 cases). Over amorphous materials of all sorts, they were 1% high and 2% for 50 bond lengths, and 1% high and 13% for 53 coordination numbers. Between like materials the Tauc gap did no better than predicting no change. There were too few cases to judge dielectric constant κ. No formation energy or thermal conductivity was compared.", "properties": {"density": {"bar": "met", "least_change_taken_as_resolved": "10%"}, "Young's modulus": {"bar": "missed, with an error in a change of 20%, against a bar of 13% and 44% for predicting no change", "least_change_taken_as_resolved": "22%"}, "refractive index": {"bar": "missed, with an error in a change of 11%, against a bar of 3.5% and 22% for predicting no change", "least_change_taken_as_resolved": "13%"}, "mean bond length": {"bar": "missed, with an error in a change of 2.7% among films, against a bar of 2% and 22% for predicting no change", "least_change_taken_as_resolved": "4%"}, "mean coordination number": {"bar": "missed, with an error in a change of 13% (15% among films), against a bar of 10% and 69% for predicting no change", "least_change_taken_as_resolved": "17%"}}, "failed": {"Tauc gap, between like materials": "an error in a change of 29%, against a bar of 9% and 24% for predicting no change"}}, "atoms_in_the_cell": {"Ge": 49, "S": 37, "Se": 14}, "density_g_per_cm3": 3.986, "youngs_modulus_gpa": 32.054, "mean_coordination": 2.9, "mean_bond_length_angstrom": 2.398, "formation_energy_ev_per_atom": -0.156, "static_dielectric_constant": 18.52, "refractive_index": 3.222, "tauc_gap_ev": 0.896, "bulk_modulus_gpa": 22.802, "shear_modulus_gpa": 12.662, "electronic_dielectric_constant": 9.586, "hse06_gap_between_levels_at_gamma_ev": 1.198, "failures": [], "structure_from_the_learned_potential": {"cubic_cell_side_angstrom": 13.493, "positions_angstrom": {"Ge": [[10.645, 12.835, 4.365], [7.477, 11.999, 1.397], [5.417, 8.706, 3.124], [9.651, 3.761, 2.597], [13.031, 3.915, 9.128], [3.564, 11.553, 0.041], [4.13, 2.266, 9.06], [11.86, 0.704, 11.634], [6.405, 1.388, 7.943], [4.637, 12.109, 8.621], [4.954, 4.888, 6.223], [10.203, 11.202, 8.921], [9.732, 10.421, 11.267], [11.852, 6.208, 8.801], [3.647, 2.074, 1.663], [12.354, 9.823, 6.445], [7.934, 5.898, 3.963], [6.094, 6.394, 7.803], [2.295, 10.116, 9.342], [3.038, 7.933, 11.888], [11.799, 6.013, 6.307], [1.159, 6.955, 9.123], [11.033, 9.259, 0.231], [7.727, 0.972, 0.697], [12.848, 13.125, 5.63], [1.662, 2.514, 9.794], [7.218, 0.334, 11.153], [0.213, 0.152, 0.407], [7.585, 9.668, 0.436], [5.659, 3.672, 10.467], [6.121, 2.89, 3.575], [9.923, 1.793, 13.224], [4.749, 8.445, 8.239], [5.489, 1.94, 13.448], [8.619, 11.435, 6.861], [1.773, 3.745, 1.908], [8.61, 6.869, 10.711], [5.646, 11.106, 3.774], [12.471, 4.074, 4.77], [3.936, 5.583, 4.063], [1.858, 12.593, 3.523], [9.686, 2.395, 7.037], [12.678, 0.426, 8.037], [0.583, 10.492, 0.953], [8.551, 6.695, 7.601], [11.855, 4.107, 12.634], [3.906, 11.251, 5.613], [1.535, 4.947, 12.237], [12.741, 3.446, 1.375]], "S": [[2.85, 5.81, 10.611], [7.547, 2.452, 10.024], [1.959, 4.499, 4.009], [1.612, 2.731, 12.102], [9.382, 0.136, 6.219], [0.835, 0.381, 9.57], [12.178, 10.119, 8.67], [4.358, 13.282, 6.653], [2.624, 10.071, 1.585], [4.301, 1.662, 3.804], [5.223, 12.215, 1.796], [6.936, 12.821, 8.993], [6.226, 5.898, 10.017], [7.594, 9.813, 11.68], [5.644, 4.048, 12.679], [9.572, 5.24, 9.022], [8.604, 8.473, 8.928], [6.911, 3.893, 5.49], [11.104, 1.844, 1.816], [1.019, 8.653, 10.768], [10.302, 3.131, 4.859], [4.408, 9.22, 10.373], [5.561, 10.26, 7.226], [11.647, 2.909, 10.697], [12.286, 2.592, 7.403], [11.002, 8.573, 11.597], [9.678, 6.835, 5.679], [2.575, 8.301, 7.626], [6.722, 7.675, 4.708], [13.24, 12.111, 2.307], [2.511, 0.118, 1.197], [12.995, 5.901, 11.959], [7.851, 1.645, 2.934], [7.862, 11.561, 3.591], [12.921, 8.63, 1.201], [9.651, 4.13, 13.043], [2.252, 5.629, 0.712]], "Se": [[5.513, 4.844, 2.334], [10.636, 0.1, 9.456], [0.702, 11.674, 12.406], [10.392, 10.408, 5.219], [0.716, 11.178, 5.866], [0.893, 1.116, 4.601], [3.295, 3.569, 7.131], [4.787, 0.528, 11.684], [13.234, 7.801, 5.623], [10.49, 11.587, 13.284], [3.271, 7.765, 3.605], [9.29, 8.348, 1.488], [11.862, 5.332, 2.569], [5.73, 8.22, 0.783]]}}, "structure_relaxed_by_dft": {"cubic_cell_side_angstrom": 13.458, "positions_angstrom": {"Ge": [[10.481, 12.757, 4.414], [7.393, 11.937, 0.59], [5.494, 8.732, 3.026], [9.507, 3.624, 2.875], [13.081, 3.894, 9.164], [3.438, 11.795, 13.157], [4.127, 2.416, 8.981], [11.638, 0.723, 11.706], [6.457, 1.266, 7.896], [4.537, 12.152, 8.536], [4.915, 4.847, 6.259], [10.103, 10.993, 8.748], [9.626, 10.102, 11.091], [11.731, 6.134, 8.789], [3.494, 2.154, 1.633], [12.49, 9.695, 6.349], [8.387, 6.436, 3.476], [6.034, 6.632, 7.536], [2.181, 10.396, 9.853], [3.051, 8.355, 12.503], [11.917, 5.963, 6.247], [1.169, 7.193, 9.469], [10.974, 8.933, 0.156], [7.54, 1.059, 0.749], [12.78, 13.017, 5.716], [1.714, 2.528, 9.881], [7.108, 0.458, 11.184], [0.072, 0.244, 0.58], [7.518, 9.229, 0.329], [5.685, 3.825, 10.373], [6.037, 2.847, 3.692], [9.752, 1.918, 13.286], [5.029, 8.694, 8.771], [5.393, 2.24, 13.437], [8.605, 10.959, 6.526], [1.691, 3.86, 1.946], [8.566, 6.89, 10.679], [5.989, 11.188, 3.406], [12.504, 3.979, 4.771], [3.977, 5.598, 4.088], [1.829, 12.452, 3.569], [9.709, 2.524, 7.297], [12.651, 0.289, 8.173], [0.482, 10.469, 0.826], [8.51, 6.344, 7.284], [11.798, 4.178, 12.634], [4.274, 11.489, 5.368], [1.583, 5.03, 12.224], [12.636, 3.559, 1.424]], "S": [[2.791, 5.818, 10.566], [7.561, 2.539, 10.118], [1.928, 4.612, 4.045], [1.577, 2.791, 12.202], [8.989, 13.201, 6.135], [0.97, 0.374, 9.579], [12.209, 10.086, 8.559], [4.569, 0.012, 6.57], [2.602, 9.944, 1.151], [4.183, 1.634, 3.735], [5.187, 12.217, 1.512], [6.833, 12.703, 9.158], [6.217, 5.984, 9.798], [7.581, 9.073, 11.37], [5.457, 4.313, 12.565], [9.62, 4.745, 8.455], [9.03, 8.047, 8.663], [6.701, 3.534, 5.709], [11.056, 1.905, 1.882], [0.989, 8.796, 11.216], [10.341, 2.917, 5.012], [4.128, 10.113, 11.305], [5.46, 10.403, 7.174], [11.603, 2.931, 10.74], [12.248, 2.49, 7.544], [11.048, 8.366, 11.433], [9.832, 6.818, 5.501], [2.718, 8.53, 8.223], [7.02, 7.914, 4.527], [13.126, 11.981, 2.305], [2.338, 0.218, 1.331], [12.97, 5.943, 11.945], [7.763, 1.593, 3.035], [8.169, 11.351, 2.753], [12.884, 8.553, 1.208], [9.61, 4.222, 13.091], [2.181, 5.731, 0.789]], "Se": [[5.543, 4.8, 2.392], [10.528, 13.409, 9.448], [0.422, 11.808, 12.345], [10.598, 10.211, 4.968], [0.862, 11.146, 5.932], [0.921, 1.004, 4.686], [3.115, 3.623, 7.107], [4.668, 0.788, 11.665], [13.441, 7.688, 5.571], [10.181, 11.205, 13.214], [3.421, 7.881, 3.874], [9.303, 7.539, 1.063], [11.742, 5.358, 2.717], [5.605, 7.757, 0.837]]}}, "run_times": ["melt and quench on a learned NEP in LAMMPS, and an anneal on PET-MAD-S 1.6, 6 runs (100 atoms): 1,280 to 1,646 s each on 4 vCPUs (AMD EPYC).", "r²SCAN+rVV10 relaxation in VASP, 6 runs (100 atoms): 372 to 916 s each on 16 vCPUs (AMD EPYC, Intel Xeon).", "r²SCAN response to a field in VASP, 4 runs (100 atoms): 1,405 to 1,769 s each on 16 vCPUs (AMD EPYC, Intel Xeon).", "r²SCAN+rVV10 force constants in VASP, 4 runs (100 atoms): 434 to 777 s each on 16 vCPUs (AMD EPYC, Intel Xeon).", "r²SCAN+rVV10 elastic constants in VASP, 6 runs (100 atoms): 632 to 1,196 s each on 16 vCPUs (AMD EPYC, Intel Xeon).", "HSE06 levels in VASP, 4 runs (100 atoms): 108 to 190 s each on 16 vCPUs (AMD EPYC, Intel Xeon).", "r²SCAN optical spectrum in VASP, 4 runs (100 atoms): 344 to 736 s each on 16 vCPUs (AMD EPYC, Intel Xeon)."]}